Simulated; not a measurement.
{"formula": "Al4CO4", "space_group": "Cmc2_1", "property": "point defect", "of": {"defect": "C on Al's site", "site": ["Al", "8b", 0.2288, 0.3359, 0.7904]}, "method": {"name": "r²SCAN supercell at one k-point, searched from several starting structures in PBEsol, corrected for its size, and set against HSE06's band edges", "program": "VASP 6.6.1, with our DFT code for the band edges and the permittivity, and pydefect 0.10.1 for the correction", "known_error": "This sort of defect wasn't checked systematically, but donors' levels deeper than 0.1 eV were 0.4 eV from measured ones on average, and anion vacancies' 0.6 eV; formation energies were 0.5 eV off for Schottky and Frenkel pairs, nearly all in halides, and a like calculation of neutral oxygen vacancies was 0.8 eV off."}, "notes": ["O₂ is taken as no richer than at 1000 K and 1 bar, and all else is at 0 K.", "The remaining notes are on the crystal's structure and ground state.", "The gap in r²SCAN is typically 20 to 30% too narrow, by our tests."], "caution": "Some of these results are doubtful; see the notes after them.", "values": {"host_band_gap_eV": 5.18, "stable_charges": [1, 0, -1, -2], "transition_levels": [{"charges": "+1/0", "above_valence_band_eV": 2.79, "below_conduction_band_eV": 2.4}, {"charges": "0/-1", "above_valence_band_eV": 3.09, "below_conduction_band_eV": 2.1}, {"charges": "-1/-2", "above_valence_band_eV": 4.86, "below_conduction_band_eV": 0.32}], "formation_energy_with_fermi_level_at_valence_band_top_eV": {"+1": 4.54, "0": 7.33, "-1": 10.42, "-2": 15.28}, "formation_energy_with_fermi_level_in_mid_gap_eV": 7.13, "growth_for_these_energies": {"favours_the_defect": "most", "chemical_potentials_from_elements_at_0_K_eV": {"C": 0.0, "Al": -0.4}, "in_equilibrium_with": ["elemental C", "solid Al₂O₃ from the Materials Project"]}, "opposite_growth": {"chemical_potentials_from_elements_at_0_K_eV": {"C": -0.53, "Al": 0.0}, "in_equilibrium_with": ["elemental Al", "solid Al₂O₃ from the Materials Project"], "adds_to_formation_energy_eV": 0.93}, "unpaired_electrons": {"+1": 0, "0": 1, "-1": 0, "-2": 1}, "capture_of_a_carrier": {"charge_before": 0, "captures": "hole", "zero_phonon_line_eV": 2.79, "relaxation_energy_eV": 0.29, "mean_phonon_energy_meV": null, "huang_rhys_factor": null, "classical_barrier_to_nonradiative_capture_eV": null, "emission_peak_if_radiative_eV": 2.5, "emission_width_at_300_K_eV": 0.29}}, "structure": {"cell": {"a": 5.738, "b": 8.539, "c": 9.095}, "sites": [["Al", "4a", 0, 0.0619, 0], ["Al", "4a", 0, 0.3986, 0.0804], ["Al", "8b", 0.2288, 0.3359, 0.7904], ["C", "4a", 0, 0.1952, 0.1747], ["O", "4a", 0, 0.1952, 0.8448], ["O", "4a", 0, 0.4418, 0.7008], ["O", "8b", 0.2449, 0.0652, 0.4661]], "relaxed_in": "r²SCAN", "starting_structure": "a measured one from the Crystallography Open Database"}, "ground_state": {"method": "r²SCAN", "program": "our DFT code", "energy_above_hull_meV_per_atom": 0, "magnetic_order": "none"}, "notes_on_the_results": {"notes": ["Charges from +1 to −3 were calculated, in a supercell of 72 atoms whose images lie 10.3 Å apart. There, at one mean-value k-point, away from Γ, VASP relaxed 20 defect structures with PBEsol, and then, with r²SCAN, the best at each charge that the defect held. A relaxation stops, often at its first step in the second functional, once it is predicted to gain under 4 meV more in the first or 8 meV in the second, and that gain is counted. One that runs out of steps may have up to 50 meV left. The size correction (after Kumagai and Oba) uses a static permittivity of 5.7 to 6.3 by axis. Of three sites it is on the one that is lowest at a charge of +1, by 0.27 and 0.68 eV in PBEsol. Its other charges were started only there, and on another site its levels may differ.", "Aligned by the mean electrostatic potential, HSE06's valence-band top lies 0.62 eV below r²SCAN's, and its conduction-band bottom 0.22 eV above r²SCAN's, whose gap is 4.35 eV with the supercell's settings. Unless it is said below, a deep level stays put while those edges move, so its depth changes by that edge's shift.", "At a charge of +1, it has 3 O at 1.45 to 1.59 Å and 1 C at 1.54 Å, where Al had 3 O at 1.79 to 1.85 Å and 1 C at 1.90 Å. At a charge of 0, with one unpaired electron and 76% of the atoms' spin on one C, it has 2 O at 1.44 Å and 1 C at 1.49 Å, where Al had 3 O at 1.79 to 1.85 Å and 1 C at 1.90 Å, and lies 0.4 Å off the site. At a charge of −1, it has 1 C at 1.25 Å, where Al had 3 O at 1.79 to 1.85 Å and 1 C at 1.90 Å, and lies 1.7 Å off the site. At a charge of −2, with one unpaired electron and 68% of the atoms' spin on two C, it has 1 C at 1.31 Å, where Al had 3 O at 1.79 to 1.85 Å and 1 C at 1.90 Å, and lies 1.9 Å off the site, and one C atom has moved 0.8 Å off its site.", "At a charge of 0 the defect can capture a hole from the valence-band top, which frees 2.79 eV. The atoms then move, by 4.2 amu^½ Å in mass-weighted distance, and give 0.29 eV to phonons, so the emission peaks at 2.50 eV. Of that relaxation, 0.28 eV is the correction for the cell's size, mostly for the ions' polarisation beyond it. The motion and its forces are only those within the cell. They relax too little within the cell for the phonons' energy to be told from noise, but by a classical estimate the band is 0.29 eV wide at half its height at 300 K. The two states' parabolas cross 5.4 eV up, which is the classical barrier to capture without light. Any error in HSE06's gap passes into these energies. With so little relaxation the barrier can't be told from noise either. The hole is taken from its band's edge, though by this method it first traps itself in this crystal, by 0.84 eV, which would lower the zero-phonon line by as much. In our tests in GaN, this method's emission peaks were 0.15 to 0.9 eV too low.", "With the Fermi level at the valence-band top, the formation energy is 21.48 eV at a charge of −3. By these runs that charge is never stable, and in a larger cell the defect may not keep it.", "The size correction reaches 1.7 eV, so the energy at a charge of −2 is less sure. Only the nearest neighbours are listed, so longer bonds may be left out. HSE06 often makes so wide a gap too narrow, by a few tenths of an eV or, in the widest, by over 2 eV, so levels may lie further from one edge or both than is given, and one just inside the true gap may be missed. The edges' error also passes into the formation energies of charged states, and of those with a shallow or localised carrier."]}, "run_times": {"this_property": ["Our DFT code, r²SCAN single point (18 atoms, 48 k-points): 21 s on 4 vCPUs (Intel Xeon).", "Our DFT code, HSE06 single point with band energies (18 atoms, 32 k-points, bands at 2 k-points): 55 s on 16 vCPUs (Intel Xeon).", "Our DFT code, r²SCAN single point with band energies (18 atoms, 108 k-points, bands at 4 k-points): 9 s on 4 vCPUs (AMD EPYC).", "Our DFT code, r²SCAN DFPT Γ-point phonons, permittivity and Born charges with their ground state (18 atoms, 48 k-points, further k-points of its own for the field's response): 18 s on 16 vCPUs (AMD EPYC).", "pydefect, finite-size charge corrections, 23 runs: 2 to 3 s each on 4 vCPUs (AMD EPYC), summing to 66 s.", "Its runs, timed or not, include those on the perfect crystal, and any on an element, but not those behind its hull of competing phases."]}}